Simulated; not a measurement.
{"formula": "Cr4Co8Al3Ge", "space_group": "R-3m", "property": "plasma frequency and Fermi velocity", "method": {"name": "r²SCAN", "program": "The DFT code and BoltzTraP2 26.3.1", "known_error": "In our tests on 28 metals, its plasma frequencies missed the measured ones by 13% in the median and were mostly too high, most of all in the magnets Fe and FeSn, at 1.7 and 2.6 times the measured."}, "notes": ["BoltzTraP2 interpolated the bands from 6860 irreducible k-points. The sums over the Fermi surface are at 300 K, without spin–orbit coupling. The plasma frequency is Drude's, unscreened. All electrons are taken to have one mean free path λ, which isn't calculated. Correlations that make electrons heavier are left out.", "These are the figures of the magnetic order that is given, and can change much with that order.", "The remaining notes are on the crystal's structure and ground state.", "r²SCAN puts the magnetic metals Cr, Fe and Co too low in energy beside many of their compounds, so one that has been made can seem unstable, most of all where that element is among its competing phases.", "r²SCAN can give a metal moments that are too large, or that the real one lacks, and can choose the wrong order."], "caution": "The crystal's structure or ground state is in some doubt; see the notes after the results.", "values": {"plasma_frequency_eV": 2.14, "rms_fermi_velocity_1e5_m_per_s": 2.14, "resistivity_times_mean_free_path_1e-16_ohm_m2": 24.0, "lowest_plasma_frequency_eV": 2.07, "highest_plasma_frequency_eV": 2.18, "resistivity_times_mean_free_path_along_best_axis_1e-16_ohm_m2": 23.3, "resistivity_times_mean_free_path_along_worst_axis_1e-16_ohm_m2": 25.6, "spin_polarisation_of_current_percent": 100}, "structure": {"cell": {"a": 4.009, "c": 39.293}, "sites": [["Cr", "6c", 0, 0, 0.1243], ["Cr", "6c", 0, 0, 0.375], ["Co", "6c", 0, 0, 0.0623], ["Co", "6c", 0, 0, 0.1872], ["Co", "6c", 0, 0, 0.3126], ["Co", "6c", 0, 0, 0.4378], ["Al", "3a", 0, 0, 0], ["Al", "6c", 0, 0, 0.2501], ["Ge", "3b", 0, 0, 0.5]], "relaxed_in": "r²SCAN", "starting_structure": "a calculated one, made by putting other elements into a structure from the Materials Project or the Crystallography Open Database and relaxing it with the learned potential PET-OMat"}, "ground_state": {"method": "r²SCAN", "program": "dft", "energy_above_hull_meV_per_atom": 50, "magnetic_order": "ferromagnetic", "kind_of_order_is_decided_in_this_method": false}, "notes_on_the_results": {"notes": ["The plasma frequency is 2.18 eV in the ab plane and 2.07 along c, with a root mean square of 2.14.", "The resistivity times λ is 23.3 × 10⁻¹⁶ Ω m² in the ab plane and 25.6 along c, with a harmonic mean of 24.0.", "The mean plasma frequency is 2.14 eV for the majority spin and 0.06 eV for the minority spin, which add in squares. In these sums the two spins have 0.44 and 0.00 states per eV and atom. With one relaxation time, the current's spin polarisation is 100%, in favour of the majority spin.", "The remaining notes are on the crystal's structure and ground state.", "The magnetic order is undecided, since the lowest states are too close to rank with confidence."]}, "run_times": {"this_property": ["r²SCAN single point with band energies, 39 runs (16 atoms, 1,352 k-points, spin-polarised): from 40 s (bands at 310 k-points) to 4.2 min (bands at 343 k-points) on 16 vCPUs, summing to 54 min.", "BoltzTraP2, band interpolation and Boltzmann transport, 5 runs (16 atoms): from 5 s (19 bands, 111 irreducible k-points) to 59 s (19 bands, 2,475 irreducible k-points) on 4 vCPUs (AMD EPYC), summing to 85 s.", "BoltzTraP2, band interpolation and Boltzmann transport (16 atoms, 19 bands, 6,860 irreducible k-points): 4.0 min on 32 vCPUs (AMD EPYC).", "Together these used 17 vCPU-hours."]}}